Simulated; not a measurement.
{"formula": "Cu2Au2Ge", "space_group": "C2/m", "property": "Mössbauer parameters", "of": {"nucleus": "197Au"}, "method": {"name": "r²SCAN", "program": "dft", "known_error": "Those of linear gold(I) were 11 to 38% too small, and those of square-planar gold(III) up to 1.9 mm/s off, most of all where the measured one is near zero."}, "notes": ["Spin–orbit coupling is left out, which can move the gradients at and beside Au. In our tests it moved some heavy elements' by next to nothing, and Bi's in Bi₂Se₃ by over half."], "structure": {"cell": {"a": 7.389, "b": 4.644, "c": 4.753, "beta": 111.9}, "sites": [["Cu", "4i", 0.1877, 0, 0.5657], ["Au", "4i", 0.3904, 0, 0.1933], ["Ge", "2a", 0, 0, 0]], "relaxed_in": "r²SCAN", "starting_structure": "a calculated one from the Alexandria database"}, "values": {"sites": {"Au": {"isomer_shift_mm_per_s": null, "quadrupole_splitting_mm_per_s": -1.28, "Vzz_1e21_V_per_m2": -11.6, "asymmetry": 0.53, "Vzz_axis": "at 76° to its shortest bond (to Ge)"}}}, "ground_state": {"method": "r²SCAN", "program": "dft", "energy_above_hull_meV_per_atom": 134, "magnetic_order": "none"}, "notes_on_the_results": {"notes": ["The parameters are for atoms at rest. Velocities are for the γ ray of 77.3 keV. The splitting has the sign of eQVzz, for the ground level's tabulated quadrupole moment Q of +547 mb (Stone, IAEA, INDC(NDS)-0833, 2021).", "At Au the isomer shift comes out as +1.56 mm/s.", "By Löwdin's projections in the DFT code, Au's d orbitals hold 9.69 electrons, and dxy + dx²−y² − (dxz + dyz)/2 − dz² is −0.02, with z along the axis of Vzz. These counts move charge from anions to cations, so they compare only between sites with like neighbours, and to about 0.03 electron. A positive imbalance makes Vzz more positive, but uneven p orbitals, which aren't counted, often outweigh it.", "The isomer shift is against a source in Pt, from the density at the nucleus by a straight line that is fitted to the measured shifts of 12 sites. It misses those by nearly a fifth of their range, so the shift isn't given as a value."]}, "run_times": {"this_property": ["r²SCAN single point with electric field gradients (5 atoms, 4,896 k-points): 5.2 min on 4 vCPUs (Intel Xeon).", "r²SCAN single point with electric field gradients on a coarser k-mesh as a check (5 atoms, 2,700 k-points): 78 s on 4 vCPUs (Intel Xeon).", "r²SCAN single point (5 atoms, 1,296 k-points): 38 s on 4 vCPUs (AMD EPYC).", "Together these used 29 vCPU-minutes."]}}